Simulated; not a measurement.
{"formula": "Zr2Se", "space_group": "P4/nmm", "property": "relaxed structure and formation energy", "method": {"name": "r²SCAN", "program": "dft", "known_error": "On compounds other than oxides and halides in our tests, it missed measured formation enthalpies by 0.06 eV per atom and volumes by 1.6% on average. Its competing phases and elements may have used any of our builds. Put on one zero, their energies agreed within 0.13 meV per atom in nine of ten, but about one magnetic run in fifty ended in another state."}, "notes": ["A learned potential took the relaxation's first steps, and DFT finished it. No distortion of lower symmetry was looked for, except any that an order of spins or orbitals brings, so the crystal may be unstable against one.", "The hull is built from a list of measured and predicted phases of these elements, in the same method. Most of those were relaxed by a learned potential and then loosely by DFT, which in a few left the potential's cell as it was.", "In our tests the cohesive energies of 22 transition metals missed by 0.4 eV per atom on average, and a compound carries its elements' errors in proportion.", "The states at the Fermi level are averaged over about 0.1 eV.", "A label such as Zr1 counts that element's sites, in the structure's order.", "The formation energy is relative to ω-Zr (lower in r²SCAN than its usual form) and trigonal Se.", "r²SCAN can give a metal moments that are too large, or that the real one lacks, and can choose the wrong order."], "caution": "Some of these results are doubtful; see the notes after them.", "structure": {"origin_choice": 2, "cell": {"a": 3.73, "c": 9.319}, "sites": [["Zr", "2c", 0.25, 0.25, 0.0753], ["Zr", "2c", 0.25, 0.25, 0.714], ["Se", "2c", 0.25, 0.25, 0.3774]], "relaxed_in": "r²SCAN", "before_relaxation": {"source": "a calculated one from the Alexandria database", "space_group": "P4/nmm", "origin_choice": 2, "cell": {"a": 3.761, "c": 9.165}, "sites": [["Zr", "2c", 0.25, 0.25, 0.0699], ["Zr", "2c", 0.25, 0.25, 0.7143], ["Se", "2c", 0.25, 0.25, 0.3792]]}}, "values": {"formation_energy_eV_per_atom": -0.985, "energy_above_hull_meV_per_atom": 72, "cohesive_energy_eV_per_atom": 5.62, "band_gap_eV": 0.0, "states_at_fermi_level_per_eV_per_atom": 0.48, "unenhanced_sommerfeld_coefficient_mJ_per_K2_per_mol_of_atoms": 1.13, "density_g_per_cm3": 6.7, "volume_Å3_per_atom": 21.6, "magnetic_order": "ferromagnetic", "kind_of_order_is_decided_in_this_method": false, "net_moment_μB_per_formula_unit": 0.39, "dimensions_of_bonding": 3, "is_polar": false, "nearest_neighbours_Å": {"Zr–Se": 2.77}, "neighbours": {"Zr1": "1 Se at 2.82 Å and 13 Zr at 2.99 to 3.73 Å", "Zr2": "5 Se (4 at 2.77 and 1 at 3.14 Å) and 9 Zr (4 at 3.29, 1 at 3.37 and 4 at 3.73 Å)", "Se": "6 Zr (4 at 2.77, 1 at 2.82 and 1 at 3.14 Å)"}, "lowest_mixture_of_other_formulas": [{"formula": "Zr8Se3", "space_group": "C2/m", "share_of_atoms": 0.733, "formation_energy_eV_per_atom": -0.858, "structure_is_by_analogy": true}, {"formula": "ZrSe", "space_group": "P-6m2", "share_of_atoms": 0.267, "formation_energy_eV_per_atom": -1.554, "structure_is_from": "the Materials Project"}], "energy_above_that_mixture_meV_per_atom": 58}, "measured": ["Measured on Zr2Se (Pnnm): volume 19.98 Å³/atom (diffraction).", "Measured on Zr2Se (Pnnm): volume 19.91 Å³/atom (diffraction)."], "notes_on_the_results": {"notes": ["Through its 1 Se, Zr1 shares corners with 5 Zr (Zr–Se–Zr 72 to 180°). Through its 5 Se, Zr2 shares edges with 8 Zr, and corners with 9 Zr (Zr–Se–Zr 72 to 180°).", "The crystal lies 72 meV per atom above another structure of this formula, a measured one (COD 2107069) in space group Pnnm. That structure has a formation energy of −1.058 eV per atom and 20.3 Å³ per atom, and is listed with 36 atoms in its primitive cell. On its own mesh of k-points, that structure's gap is zero in r²SCAN.", "The magnetic order is undecided, since the lowest states are too close to rank with confidence."]}, "run_times": {"relaxation_and_ground_state": ["The learned potential PET-MAD, first guess at the structure, which DFT may not use (6 atoms): 9 s on 4 vCPUs (Intel Xeon).", "r²SCAN single point, 9 runs: from 11 s (6 atoms, 72 k-points, spin-polarised) to 79 s (12 atoms, 128 k-points, spin-polarised, light settings) on 4 vCPUs (Intel Xeon), summing to 4.7 min.", "r²SCAN single point, 2 runs (12 atoms, spin-polarised): 6 s (392 k-points) and 25 s (128 k-points, light settings) on 16 vCPUs (AMD EPYC).", "r²SCAN relaxation (6 atoms, 294 k-points, spin-polarised, 7 steps): 10 s on 16 vCPUs (AMD EPYC).", "r²SCAN single point with band energies (6 atoms, 784 k-points, bands at 164 k-points, spin-polarised): 8 s on 16 vCPUs (AMD EPYC).", "Together these used 32 vCPU-minutes."]}}